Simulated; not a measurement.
{"formula": "CuPd3O8", "space_group": "C2/m", "property": "Bader charges", "method": {"name": "r²SCAN+rVV10, with Bader's analysis of the density", "program": "our DFT code", "known_error": "In our tests on over 100 crystals, our DFT code's and VASP's mean charges of an element differed by 0.01 e in the median, and by about 0.3 e at most, in perchlorates, where our DFT code's match a calculation with all the electrons."}, "notes": ["A Bader charge is not an oxidation state: in a salt it's usually smaller, and in an alloy it also counts how the atoms share the space.", "Our own script averages the atoms' charges, and gives any maximum of the density on a bond between two like atoms of a non-metal or metalloid to those atoms.", "The remaining notes are on the crystal's structure and ground state.", "r²SCAN binds monovalent Cu in oxides too weakly against divalent Cu and the metal, by about 0.1 eV for each Cu atom in our test against measurement. So it makes Cu₂O unstable against CuO and Cu, though the real one is stable.", "Without a U, the gap in r²SCAN+rVV10 of a compound with moments on an open d shell can be several times too narrow.", "r²SCAN+rVV10 can choose the wrong magnetic order, or give one to a crystal that really has none."], "structure": {"cell": {"a": 9.162, "b": 5.986, "c": 5.499, "beta": 118.03}, "sites": [["Cu", "2a", 0, 0, 0], ["Pd", "2b", 0, 0.5, 0], ["Pd", "4f", 0.25, 0.25, 0.5], ["O", "4i", 0.2534, 0, 0.2646], ["O", "4i", 0.2568, 0, 0.7455], ["O", "8j", 0.0091, 0.2369, 0.2352]], "relaxed_in": "r²SCAN+rVV10", "starting_structure": "a calculated one from the Alexandria database"}, "values": {"mean_charges_e": {"Cu": 1.45, "Pd": 1.51, "O": -0.75}, "mean_basin_volumes_Å3": {"Cu": 7.6, "Pd": 11.1, "O": 11.5}}, "ground_state": {"method": "r²SCAN+rVV10", "program": "our DFT code", "energy_above_hull_meV_per_atom": 122, "magnetic_order": "antiferromagnetic"}, "notes_on_the_results": {"notes": ["The remaining notes are on the crystal's structure and ground state.", "The crystal's relaxation began in space group R-3m with 12 atoms in the primitive cell, and didn't keep that symmetry.", "Against the structure on which the magnetic orders were first compared, the lowest one's relaxation shifts atoms by up to 0.12 Å."]}, "run_times": {"this_property": ["Our DFT code, r²SCAN+rVV10 single point with Bader charges (24 atoms, 384 k-points, spin-polarised): 98 s on 16 vCPUs (AMD EPYC)."]}}